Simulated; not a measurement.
{"formula": "MnAl2O4", "space_group": "Fd-3m", "property": "relaxed structure and ground state", "method": {"name": "SCAN", "program": "VASP 6.6.1", "in_general": "The crystal is relaxed with density functional theory in VASP, a plane-wave PAW code, using SCAN, a meta-GGA functional, with spin. DFT starts from a learned potential's guess (PET-MAD or PET-OMat) where that lies near the starting structure, and from the starting structure too where the guess goes far. A few collinear magnetic orders are tried wherever a moment survives, and the relaxation keeps the starting symmetry unless such an order lowers it. All this is at 0 K, for perfectly ordered crystals, without zero-point energy, spin–orbit coupling, a Hubbard U or long-range dispersion forces. VASP gives the energies, forces and stresses, and our own optimiser moves the atoms and the cell, with the stress corrected for the finite cutoff.", "as_run": ["These runs have the setting PREC = Accurate, and the elements' have PREC = Normal."]}, "structure": {"origin_choice": 2, "cell": {"a": 8.179}, "sites": [["Mn", "8a", 0.125, 0.125, 0.125], ["Al", "16d", 0.5, 0.5, 0.5], ["O", "32e", 0.2663, 0.2663, 0.2663]], "relaxed_in": "SCAN", "starting_structure": "a calculated one from the Materials Project", "before_relaxation": {"space_group": "Fd-3m", "origin_choice": 2, "cell": {"a": 8.187}, "sites": [["Mn", "8a", 0.125, 0.125, 0.125], ["Al", "16d", 0.5, 0.5, 0.5], ["O", "32e", 0.2664, 0.2664, 0.2664]]}}, "values": {"volume_Å3_per_atom": 9.77, "density_g_per_cm3": 4.2, "formation_energy_eV_per_atom": -2.959, "band_gap_eV": 3.17, "least_direct_gap_eV": 3.17, "magnetic_order": "antiferromagnetic", "net_spin_moment_μB_per_formula_unit": 0.0, "largest_atomic_spin_moment_μB": 3.94}, "notes_on_the_results": {"notes": ["Relaxed MnAl₂O₄: space group Fd-3m, 14 atoms in the primitive cell, 9.77 Å³ per atom, 4.20 g/cm³", "Neighbours: Mn has 4 O at 2.00 Å [MnO₄ tetrahedron]. Al has 6 O at 1.92 Å [AlO₆ octahedron, angles 82 to 98°]. O has 3 Al at 1.92 Å and 1 Mn at 2.00 Å. The shortest Al–Al distance is 2.89 Å, Mn–Al 3.39 Å and Mn–Mn 3.54 Å.", "Formation energy: −2.959 eV per atom, from antiferromagnetic δ-Mn (space group Im-3m, not its usual form), fcc Al (space group Fm-3m) and O₂ molecules.", "Magnetism: antiferromagnetic, with no net moment. Spins are opposed in all of the Mn–Mn pairs at 3.54 Å. The spins form alternating (100) layers, 2.0 Å apart. The moments within atomic spheres, whose radii are about 0.4 of each atom's shortest bond and so grow with it, are Mn ±3.94, O ±0.05 μB.", "This is the lowest state found from five collinear starts. On the structure relaxed from parallel spins, rougher runs with fewer k-points give the states these energies in meV per Mn, by the share of Mn–Mn pairs that are opposed: this order (all at 3.54 Å), −45; 3/4 at 3.54 Å, −37; half at 3.54 Å, −27; 1/4 at 3.54 Å, −14.6; parallel, 0. With the full k-points, and relaxed only where that promised a gain, this state lies 45 meV per Mn below parallel spins. This order promised next to none, so its structure is the one to which the parallel start relaxed.", "Band gap (SCAN): 3.17 eV, direct, at Γ.", "These runs have the setting PREC = Accurate, and the elements' have PREC = Normal."]}, "run_times": {"this_calculation": ["VASP, SCAN single point, 9 runs (spin-polarised): from 2.9 min (14 atoms, 3×3×3 k-mesh, light settings) to 21 min (28 atoms, 32 k-points, light settings) on 4 vCPUs, summing to 86 min.", "The learned potential PET-OMat, finite-difference Hessian to precondition DFT's relaxation (14 atoms): 9 s on 4 vCPUs (AMD EPYC).", "VASP, SCAN relaxation (14 atoms, 4×4×4 k-mesh, spin-polarised, 3 steps): 10 min on 16 vCPUs (AMD EPYC).", "VASP, SCAN single point with band energies (14 atoms, 5×5×5 k-mesh, bands at 41 k-points, spin-polarised): 13 min on 16 vCPUs (AMD EPYC).", "Together these used 12 vCPU-hours."]}}